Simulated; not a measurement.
{"formula": "MgTe2O5", "space_group": "Pbcn", "property": "relaxed structure and ground state", "method": {"name": "r²SCANh", "program": "dft", "in_general": "The crystal is relaxed with density functional theory in a plane-wave PAW code, using r²SCANh, a hybrid of r²SCAN with a tenth of exact exchange, with spin. DFT starts from a learned potential's guess (PET-MAD or PET-OMat) where that lies near the starting structure, and from the starting structure too where the guess goes far. A few collinear magnetic orders are tried wherever a moment survives, and the relaxation keeps the starting symmetry unless such an order lowers it. All this is at 0 K, for perfectly ordered crystals, without zero-point energy, spin–orbit coupling, a Hubbard U or long-range dispersion forces. Here r²SCAN relaxes each crystal first and searches its magnetic orders. r²SCANh then relaxes it again on a coarser k-mesh, and its energy is corrected to the usual mesh by the change that r²SCAN shows between the two. That leaves an error of about 2 meV per atom in an insulator, and up to 20 in a metal. Where both functionals give a crystal no moments and a gap of over 0.15 eV, and r²SCAN shows that the coarser mesh displaces its structure, that is corrected in the same way."}, "structure": {"cell": {"a": 7.272, "b": 10.673, "c": 5.972}, "sites": [["Mg", "4c", 0, 0.0575, 0.25], ["Te", "8d", 0.1345, 0.3455, 0.0095], ["O", "4c", 0, 0.4363, 0.25], ["O", "8d", 0.1492, 0.0659, 0.5506], ["O", "8d", 0.1893, 0.2057, 0.1838]], "relaxed_in": "r²SCANh", "starting_structure": "a measured one from the Crystallography Open Database", "before_relaxation": {"space_group": "Pbcn", "cell": {"a": 7.239, "b": 10.658, "c": 5.988}, "sites": [["Mg", "4c", 0, 0.0567, 0.25], ["Te", "8d", 0.1334, 0.3454, 0.01], ["O", "4c", 0, 0.4375, 0.25], ["O", "8d", 0.1494, 0.0658, 0.5487], ["O", "8d", 0.1906, 0.2054, 0.1816]]}}, "values": {"volume_Å3_per_atom": 14.49, "density_g_per_cm3": 5.15, "formation_energy_eV_per_atom": -1.587, "band_gap_eV": 3.38, "least_direct_gap_eV": 3.38, "magnetic_order": "none"}, "measured": ["Measured at 295 K: a = 7.239 Å, b = 10.658 Å and c = 5.988 Å (Weil, Acta Crystallographica E, 2005; COD 2207243). The relaxed volume is 0.3% larger. In the measured cell, the relaxed fractional coordinates put every atom within 0.02 Å of its measured place."], "notes_on_the_results": {"notes": ["Relaxed MgTe₂O₅: space group Pbcn, 32 atoms in the primitive cell, 14.49 Å³ per atom, 5.15 g/cm³", "Neighbours: Mg has 6 O (2 at 2.08, 2 at 2.10 and 2 at 2.13 Å) [MgO₆ octahedron, angles 78 to 104°]. Te has 4 O (3 at 1.85 to 1.99 and 1 at 2.39 Å) [TeO₃ trigonal pyramid]. O1 has 2 Te at 1.99 Å (122° apart). O2 has 1 Te at 1.85 Å and 2 Mg at 2.08 and 2.10 Å. O3 has 2 Te at 1.86 and 2.39 Å and 1 Mg at 2.13 Å. The shortest Mg–Mg distance is 3.23 Å.", "Formation energy: −1.587 eV per atom, from hcp Mg (space group P6_3/mmc), trigonal Te (space group P3_121) and O₂ molecules.", "Magnetism: no moments.", "r²SCAN had relaxed the crystal to 14.59 Å³ per atom.", "Band gap (r²SCANh): 3.38 eV, direct, at Γ. On this structure r²SCAN's gap is 2.77 eV, and direct."]}, "run_times": {"this_calculation": ["The learned potential PET-MAD, first guess at the structure, which DFT may not use (32 atoms): 9 s on 4 vCPUs (AMD EPYC).", "r²SCAN single point, 2 runs (32 atoms): 11 s (18 k-points) and 31 s (24 k-points, spin-polarised) on 4 vCPUs (AMD EPYC).", "r²SCAN single point, 2 runs (32 atoms, 80 k-points): 8 to 10 s each on 16 vCPUs (AMD EPYC).", "r²SCAN relaxation (32 atoms, 24 k-points, 7 steps): 25 s on 16 vCPUs (Intel Xeon).", "r²SCANh relaxation (32 atoms, 18 k-points, 7 steps): 81 s on 16 vCPUs (AMD EPYC).", "r²SCAN single point with band energies (32 atoms, 24 k-points, bands at 57 k-points): 12 s on 16 vCPUs (AMD EPYC).", "r²SCAN single point with band energies (32 atoms, 24 k-points, bands at 4 k-points): 27 s on 4 vCPUs (AMD EPYC).", "r²SCANh single point with band energies (32 atoms, 24 k-points, bands at 1 k-point): 34 s on 16 vCPUs (AMD EPYC).", "Together these used 51 vCPU-minutes."]}}